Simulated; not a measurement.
{"formula": "NbNi8", "space_group": "I4/mmm", "property": "plasma frequency and Fermi velocity", "method": {"name": "r²SCAN", "program": "The DFT code and BoltzTraP2 26.3.1", "known_error": "In our tests on 28 metals, its plasma frequencies missed the measured ones by 13% in the median and were mostly too high, most of all in the magnets Fe and FeSn, at 1.7 and 2.6 times the measured."}, "notes": ["BoltzTraP2 interpolated the bands from 457 irreducible k-points. The sums over the Fermi surface are at 300 K, without spin–orbit coupling. The plasma frequency is Drude's, unscreened. All electrons are taken to have one mean free path λ, which isn't calculated. Correlations that make electrons heavier are left out.", "These are the figures of the magnetic order that is given, and can change much with that order."], "caution": "The crystal's structure or ground state is in some doubt; see the notes after the results.", "values": {"plasma_frequency_eV": 4.07, "rms_fermi_velocity_1e5_m_per_s": 2.48, "resistivity_times_mean_free_path_1e-16_ohm_m2": 9.22, "lowest_plasma_frequency_eV": 3.97, "highest_plasma_frequency_eV": 4.26, "resistivity_times_mean_free_path_along_best_axis_1e-16_ohm_m2": 8.54, "resistivity_times_mean_free_path_along_worst_axis_1e-16_ohm_m2": 9.6, "spin_polarisation_of_current_percent": 9}, "structure": {"cell": {"a": 7.533, "c": 3.542}, "sites": [["Nb", "2a", 0, 0, 0], ["Ni", "8h", 0.3301, 0.3301, 0], ["Ni", "8i", 0.337, 0, 0]], "relaxed_in": "r²SCAN", "starting_structure": "a calculated one from the Alexandria database"}, "ground_state": {"method": "r²SCAN", "program": "dft", "energy_above_hull_meV_per_atom": 29, "magnetic_order": "ferromagnetic"}, "notes_on_the_results": {"notes": ["The plasma frequency is 3.97 eV in the ab plane and 4.26 along c, with a root mean square of 4.07.", "The resistivity times λ is 9.60 × 10⁻¹⁶ Ω m² in the ab plane and 8.54 along c, with a harmonic mean of 9.22.", "The mean plasma frequency is 3.00 eV for the majority spin and 2.75 eV for the minority spin, which add in squares. In these sums the two spins have 0.17 and 0.98 states per eV and atom, with root-mean-square velocities of 4.72 and 1.82 × 10⁵ m/s. With one relaxation time, the current's spin polarisation is 9%, in favour of the majority spin.", "The remaining notes are on the crystal's structure and ground state.", "DFT often gives a metal weak moments that the real one lacks, so this one's may not be real."]}, "run_times": {"this_property": ["r²SCAN single point with band energies, 5 runs (9 atoms, 1,029 k-points, spin-polarised): from 18 s (bands at 78 k-points) to 33 s (bands at 320 k-points) on 16 vCPUs (AMD EPYC), summing to 2.1 min.", "BoltzTraP2, band interpolation and Boltzmann transport, 3 runs (9 atoms): from 9 s (14 bands, 78 irreducible k-points) to 10 s (15 bands, 457 irreducible k-points) on 4 vCPUs (AMD EPYC), summing to 28 s.", "Together these used 36 vCPU-minutes."]}}